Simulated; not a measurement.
{"formula": "C16H13Br4N", "space_group": "P-1", "property": "effective masses", "method": {"name": "r²SCAN+rVV10 without spin–orbit coupling or phonons, as the bare bands' conductivity masses, averaged over each edge's carriers at 300 K", "program": "The DFT code and BoltzTraP2 26.3.1"}, "notes": ["A carrier's mass is the harmonic mean over directions.", "The distance to the next band is the least at one k-point, among the states within 0.1 eV of the edge.", "A density-of-states mass gives the effective density of states at 300 K, and can lie under the conductivity mass where a band isn't parabolic.", "Coordinates of k are in the reciprocal axes of the conventional cell.", "The remaining notes are on the crystal's structure and ground state.", "In a crystal of molecules, the gap in r²SCAN+rVV10 was typically 35 to 45% narrower than by G₀W₀ in our tests."], "values": {"electron_mass_mₑ": 7.0, "electron_masses_by_direction_mₑ": {"at 7° from [1−10]": 3.2, "at 16° from the normal to the ab plane": 17, "at 16° from [110]": 19}, "electron_density_of_states_mass_mₑ": 6.2, "effective_density_of_conduction_states_at_300_K_per_cm3": 3.8e+20, "conduction_bottom_at": "zone-boundary point k = (0.5, 0, 0.5)", "distance_to_the_next_conduction_band_eV": 0.22, "hole_mass_mₑ": 8.4, "hole_masses_by_direction_mₑ": {"at 14° from a": 4.6, "at 19° from [01−1]": 9.0, "at 9° from [1−1−1]": 38}, "hole_density_of_states_mass_mₑ": 8.3, "effective_density_of_valence_states_at_300_K_per_cm3": 6e+20, "valence_top_at": "zone-boundary point k = (0.5, 0.5, 0.5)", "distance_to_the_next_valence_band_eV": 0.0}, "structure": {"cell": {"a": 8.526, "b": 9.502, "c": 11.202, "alpha": 86.84, "beta": 71.37, "gamma": 67.17}, "sites": [["C", "2i", 0.024, 0.299, 0.3671], ["C", "2i", 0.0411, 0.7557, 0.8164], ["C", "2i", 0.0493, 0.6507, 0.729], ["C", "2i", 0.0388, 0.0875, 0.1904], ["C", "2i", 0.1064, 0.1424, 0.3751], ["C", "2i", 0.1126, 0.0376, 0.2868], ["C", "2i", 0.1969, 0.0522, 0.4582], ["C", "2i", 0.231, 0.0887, 0.5631], ["C", "2i", 0.2328, 0.7509, 0.2457], ["C", "2i", 0.2559, 0.897, 0.4158], ["C", "2i", 0.3253, 0.9714, 0.6234], ["C", "2i", 0.3558, 0.7785, 0.4733], ["C", "2i", 0.3541, 0.28, 0.048], ["C", "2i", 0.3902, 0.8181, 0.5769], ["C", "2i", 0.4195, 0.6829, 0.1474], ["C", "2i", 0.4572, 0.7905, 0.0465], ["H", "2i", 0.0187, 0.381, 0.4333], ["H", "2i", 0.0446, 0.009, 0.1212], ["H", "2i", 0.1277, 0.7787, 0.2019], ["H", "2i", 0.1847, 0.2068, 0.5976], ["H", "2i", 0.2122, 0.6689, 0.3156], ["H", "2i", 0.2522, 0.3087, 1.0012], ["H", "2i", 0.3333, 0.3857, 0.0966], ["H", "2i", 0.3302, 0.2021, 0.1203], ["H", "2i", 0.3584, 0.8216, -0.0033], ["H", "2i", 0.4071, 0.6594, 0.4396], ["H", "2i", 0.4328, 0.5771, 0.1028], ["H", "2i", 0.4393, 0.8975, 0.0918], ["H", "2i", 0.4787, 0.3515, 0.8051], ["N", "2i", 0.2013, 0.8901, 0.3136], ["Br", "2i", 0.1282, 0.687, 0.9532], ["Br", "2i", 0.153, 0.4371, 0.7422], ["Br", "2i", 0.3573, 0.0254, 0.772], ["Br", "2i", 0.4685, 0.3423, 0.3471]], "relaxed_in": "r²SCAN+rVV10", "starting_structure": "a measured one from the Crystallography Open Database"}, "ground_state": {"method": "r²SCAN+rVV10", "program": "dft", "energy_above_hull_meV_per_atom": 194, "magnetic_order": "none"}, "notes_on_the_results": {"on_the_method": {"known_error": "We have no test on crystals of molecules or on bands as narrow as its electrons' and holes', whose masses depend strongly on the functional, and whose real carriers often hop as small polarons."}}, "run_times": {"this_property": ["r²SCAN+rVV10 single point with band energies, 6 runs (68 atoms, 18 k-points): from 11 s (bands at 1 k-point) to 85 s (bands at 320 k-points) on 16 vCPUs, summing to 4.8 min.", "BoltzTraP2, band interpolation and Boltzmann transport (68 atoms, 5 bands, 488 irreducible k-points): 4 s on 4 vCPUs (Intel Xeon).", "Together these used 77 vCPU-minutes."]}}